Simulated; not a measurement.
{"material": "amorphous SiO₂/largely crystalline HfO₂ with an oxide layer of Al, at 10.9×10¹⁴ cations/cm²", "family": "thinner and thicker dipole layers between amorphous silica and largely crystalline hafnia", "design": {"dopant": "Al", "codopant": null, "share": 50, "cations": 12}, "added_cations_1e14_per_cm2": {"Al": 10.88}, "method": "Learned potentials made this structure. NEP89 quenched the two films, and PET-MAD relaxed them, and then, with every mass set to 25 u, melted the middle of the stack at 5000 K, held it at 3200 K for 4.5 ps, cooled it to 1400 K in 9 ps and then to 100 K, and relaxed it. r²SCAN at 500 eV (PAW, Γ point, dipole correction) then relaxed it for up to 12 steps, towards 0.12 eV/Å. Atoms tagged 0 stayed where the potentials put them, and those tagged 2 moved as one body. The undoped stacks' and crystalline oxides' values were calculated beforehand in the DFT code, with the same PAW files. A threshold shift is the vacuum step of a blank, which is the same stack with a layer of HfO₂, less this stack's. The blank's layer has as many cations as this one. What HSE06 adds to the blank is taken from a blank with eight. No cell was tested for whether bonds still join the silica to the hafnia.", "check_against_measurements": "At this dose the method failed its check. With La, Al and Y, mean shifts from the blank were 0.37 V off, where predicting no shift gives 0.29, though the three came out in the measured order. From the stack with no layer, which wasn't the check's zero, they were 0.20 V off. The measured values were interpolated or scaled from other doses, and the other elements and quantities are unchecked at this one. Measured with Al alone, in other stacks: +40 mV for each 10¹⁴/cm² (Suarez-Segovia et al., IEEE Electron Device Letters), and +0.12 V for 0.56 nm of its oxide (Zheng et al., IEEE Transactions on Electron Devices, 2022).", "limits": "There is no silicon channel, gate metal or fixed charge, and the layer was put at the interface by hand. The potentials have no explicit long-range electrostatics. PET-MAD's energies favour large dipoles more than r²SCAN's do, so it probably exaggerates differences between layers. The slab's free faces can set its gap. The melt's height is fixed by an assumed volume for each oxide, which the added thickness mostly repeats.", "note": "This is one small glass. Its step scatters from glass to glass by 0.6 to 1.2 V, depending on the layer, so only the mean of many is a prediction. A state's shares are as the DFT code divides it among the atoms, and another division would give other shares.", "zero_of_the_shifts": "The blank only adds HfO₂ to HfO₂, which should shift nothing, yet its vacuum step lies 0.41 ± 0.05 V from that of the stack with no layer, for an unknown cause. So the zero of these shifts is unsure by about that much, and those from the blank were mostly more negative than the measured ones.", "threshold_shift_of_all_cells_V": {"mean": 0.295, "standard_error": 0.088, "cells": 125, "mean_from_the_stack_with_no_layer": 0.718}, "r2SCAN": {"vacuum_step_hafnia_less_silica_eV": -2.403, "slab_gap_eV": 3.642, "highest_filled_state_shares": {"Si": 0.0, "O": 0.95, "Hf": 0.01, "Al": 0.04}, "lowest_empty_state_shares": {"Si": 0.0, "O": 0.4, "Hf": 0.6, "Al": 0.0}, "threshold_shift_V": 0.974, "largest_force_left_eV_per_angstrom": 0.095, "dopants": {"Al": {"effective_coordination_number": 3.98, "oxygen_bond_angstrom": 1.777, "share_of_its_oxygens_on_Si": 0.14, "share_of_its_oxygens_on_Hf": 0.55}}, "Si_O_Si_bridges": 46, "oxygens_on_one_Si": 4, "O_O_bonds": 0}, "structure_from_the_learned_potentials": {"cell_angstrom": [10.5, 10.5, 30.0], "elements": "Si Si O O O Si O Si Si O O Si O O Si O O O O O O Si O O Si Si Si Si O O O Si O O O O Si O Si O O O O O Si O O O Si O O Si O Si O O Si O O O Si O Si O O O O O Si O Si O O O O Hf O Hf O Hf O O Hf O Hf Hf O O Hf O O O Hf O Hf O Hf O O O Hf O Hf O Hf Hf O Hf O O O O O O O O O O O O Hf O O O O Hf Hf O O Hf O O O Hf Hf Hf O Hf O O Hf O O O Al O Al O Al Al O O Al Al Al O O Al O O Al O O O O O Al O O Al O O O Al", "tags": "011011000100011110110110101111011001110111111100100100111010000011000100212111112222122221121212211111221112212111212121221212121222212221112211111111111111111111111111111111", "positions_angstrom": [[5.265, 9.789, 6.484], [7.601, 5.728, 9.55], [1.079, 6.035, 13.761], [4.364, 3.748, 6.889], [8.575, 4.992, 10.622], [1.113, 4.533, 13.139], [2.082, 4.79, 7.539], [4.171, 7.804, 8.497], [0.012, 1.104, 7.211], [3.345, 9.842, 12.227], [4.382, 6.175, 8.216], [0.307, 8.926, 6.219], [2.952, 1.602, 7.694], [6.334, 1.378, 13.363], [9.386, 8.698, 11.471], [7.682, 3.686, 12.958], [6.764, 6.162, 13.157], [5.263, 8.869, 7.861], [9.832, 2.466, 10.659], [9.662, 10.249, 11.124], [6.665, 4.502, 9.009], [3.805, 8.381, 11.65], [1.811, 2.938, 9.423], [0.81, 10.486, 6.322], [10.06, 1.211, 11.687], [8.231, 9.89, 6.456], [1.355, 7.51, 13.15], [6.693, 7.325, 12.01], [0.412, 3.503, 14.146], [1.136, 1.098, 12.156], [0.596, 0.721, 8.709], [6.607, 4.636, 13.675], [8.864, 1.456, 12.756], [3.448, 6.298, 5.848], [4.139, 8.991, 5.558], [7.939, 8.366, 12.155], [2.711, 0.768, 11.8], [6.904, 2.384, 10.917], [2.056, 1.378, 9.027], [2.645, 7.377, 12.151], [9.402, 8.013, 10.02], [1.694, 8.501, 14.358], [6.705, 6.733, 10.487], [3.673, 1.943, 12.343], [9.92, 4.096, 10.538], [2.658, 4.252, 12.723], [1.498, 8.148, 5.428], [10.365, 4.466, 9.016], [7.417, 2.158, 12.472], [6.758, 9.815, 5.797], [2.825, 8.132, 7.639], [5.951, 3.326, 9.964], [8.307, 6.558, 8.308], [2.994, 7.885, 6.031], [3.959, 8.179, 10.044], [2.822, 0.614, 10.18], [4.036, 3.538, 12.344], [8.932, 0.849, 6.848], [0.064, 8.077, 12.36], [9.318, 9.075, 5.53], [3.603, 5.219, 7.109], [0.397, 2.699, 7.1], [4.455, 2.186, 7.495], [5.073, 0.924, 6.658], [4.749, 3.924, 10.911], [0.36, 4.62, 11.709], [5.297, 2.321, 8.894], [10.45, 8.149, 7.638], [1.056, 3.74, 8.209], [5.279, 8.083, 12.269], [9.045, 8.014, 8.467], [8.076, 9.159, 7.889], [2.138, 5.93, 24.512], [4.63, 0.64, 15.849], [9.133, 5.93, 24.509], [9.118, 9.177, 19.202], [2.059, 6.74, 16.836], [3.853, 6.03, 20.427], [2.26, 7.358, 20.61], [7.577, 1.369, 20.508], [9.126, 3.12, 24.568], [2.132, 0.679, 24.518], [0.384, 1.971, 24.146], [0.388, 0.718, 22.563], [9.3, 3.899, 18.943], [9.14, 9.808, 23.049], [9.138, 0.681, 24.52], [0.384, 3.444, 22.76], [3.885, 7.219, 24.144], [4.177, 2.137, 18.551], [0.152, 7.858, 19.413], [5.635, 8.369, 24.572], [7.207, 6.062, 20.222], [5.631, 0.679, 24.505], [2.038, 8.839, 19.215], [7.393, 0.712, 22.562], [2.136, 4.557, 23.041], [9.19, 5.146, 20.782], [2.102, 4.86, 20.979], [0.638, 5.111, 18.717], [5.481, 3.606, 19.126], [5.586, 10.056, 20.862], [9.131, 4.555, 23.043], [7.371, 5.966, 22.562], [0.595, 6.12, 20.497], [3.942, 0.969, 20.455], [9.313, 2.328, 20.784], [5.628, 4.559, 23.045], [2.138, 3.121, 24.569], [7.346, 1.266, 16.04], [2.135, 8.372, 24.57], [2.115, 10.077, 20.837], [3.58, 4.666, 18.892], [0.31, 2.535, 18.858], [7.39, 8.69, 22.76], [8.459, 5.816, 18.453], [5.631, 5.927, 24.523], [9.174, 10.232, 20.928], [3.873, 0.71, 22.557], [9.911, 6.336, 16.221], [5.636, 9.801, 23.041], [5.628, 3.12, 24.569], [3.85, 7.508, 18.732], [3.886, 8.686, 22.752], [7.851, 0.343, 18.72], [3.88, 1.97, 24.138], [2.174, 3.213, 18.431], [3.882, 3.434, 22.744], [5.578, 4.734, 20.921], [7.385, 7.219, 24.146], [0.388, 8.69, 22.75], [0.39, 5.967, 22.557], [7.378, 3.44, 22.75], [0.45, 1.195, 20.477], [0.388, 7.223, 24.14], [2.137, 9.807, 23.043], [3.89, 5.963, 22.56], [5.522, 8.709, 19.413], [3.839, 10.129, 18.838], [4.504, 5.305, 16.316], [7.381, 1.973, 24.14], [9.14, 8.369, 24.572], [2.276, 2.137, 20.358], [5.62, 2.076, 20.613], [3.761, 6.522, 17.19], [6.768, 9.5, 15.201], [3.881, 0.803, 17.354], [5.478, 7.234, 20.764], [8.547, 6.957, 17.004], [7.564, 2.982, 16.254], [9.16, 3.425, 16.838], [2.252, 1.463, 17.324], [5.848, 8.292, 16.044], [2.374, 8.245, 15.874], [0.892, 0.377, 17.112], [7.489, 3.251, 19.492], [4.131, 7.962, 16.045], [0.756, 5.584, 16.914], [5.963, 5.651, 18.629], [8.731, 8.805, 17.224], [6.149, 5.226, 16.73], [7.551, 8.034, 19.728], [6.281, 3.494, 17.302], [7.033, 4.438, 15.247], [1.838, 9.365, 17.1], [0.39, 10.4, 18.828], [0.126, 2.899, 15.759], [10.44, 1.182, 15.974], [1.35, 3.916, 16.643], [6.078, 0.607, 14.881], [6.878, 6.864, 16.355], [5.118, 4.033, 13.455], [6.098, 9.224, 17.575], [7.52, 10.175, 16.915]]}, "structure_after_r2SCAN": {"cell_angstrom": [10.5, 10.5, 30.0], "elements": "Si Si O O O Si O Si Si O O Si O O Si O O O O O O Si O O Si Si Si Si O O O Si O O O O Si O Si O O O O O Si O O O Si O O Si O Si O O Si O O O Si O Si O O O O O Si O Si O O O O Hf O Hf O Hf O O Hf O Hf Hf O O Hf O O O Hf O Hf O Hf O O O Hf O Hf O Hf Hf O Hf O O O O O O O O O O O O Hf O O O O Hf Hf O O Hf O O O Hf Hf Hf O Hf O O Hf O O O Al O Al O Al Al O O Al Al Al O O Al O O Al O O O O O Al O O Al O O O Al", "tags": "011011000100011110110110101111011001110111111100100100111010000011000100212111112222122221121212211111221112212111212121221212121222212221112211111111111111111111111111111111", "positions_angstrom": [[5.265, 9.789, 6.484], [7.585, 5.746, 9.534], [1.122, 6.228, 13.771], [4.364, 3.748, 6.889], [8.57, 5.054, 10.624], [1.165, 4.751, 13.093], [2.082, 4.79, 7.539], [4.171, 7.804, 8.497], [0.012, 1.104, 7.211], [3.4, 9.955, 12.246], [4.382, 6.175, 8.216], [0.307, 8.926, 6.219], [2.952, 1.602, 7.694], [6.305, 1.553, 13.277], [9.437, 8.798, 11.441], [7.702, 3.789, 12.955], [6.757, 6.277, 13.024], [5.263, 8.869, 7.861], [9.887, 2.578, 10.744], [9.653, 10.358, 11.089], [6.665, 4.502, 9.009], [3.839, 8.502, 11.629], [1.815, 2.941, 9.418], [0.81, 10.486, 6.322], [10.076, 1.286, 11.716], [8.231, 9.89, 6.456], [1.416, 7.712, 13.192], [6.718, 7.453, 11.907], [0.458, 3.739, 14.116], [1.142, 1.133, 12.202], [0.596, 0.721, 8.709], [6.62, 4.789, 13.59], [8.871, 1.533, 12.779], [3.448, 6.298, 5.848], [4.139, 8.991, 5.558], [7.987, 8.446, 12.105], [2.718, 0.858, 11.82], [6.984, 2.448, 10.87], [2.056, 1.378, 9.027], [2.693, 7.518, 12.192], [9.452, 8.063, 10.015], [1.786, 8.695, 14.404], [6.7, 6.817, 10.408], [3.631, 2.064, 12.381], [9.942, 4.198, 10.554], [2.704, 4.434, 12.683], [1.498, 8.148, 5.428], [10.365, 4.466, 9.016], [7.455, 2.267, 12.431], [6.758, 9.815, 5.797], [2.825, 8.132, 7.639], [5.963, 3.334, 9.946], [8.307, 6.558, 8.308], [2.994, 7.885, 6.031], [3.934, 8.227, 10.031], [2.825, 0.668, 10.209], [4.052, 3.641, 12.35], [8.932, 0.849, 6.848], [0.132, 8.282, 12.386], [9.318, 9.075, 5.53], [3.603, 5.219, 7.109], [0.397, 2.699, 7.1], [4.455, 2.186, 7.495], [5.073, 0.924, 6.658], [4.795, 3.952, 10.921], [0.392, 4.822, 11.675], [5.297, 2.321, 8.894], [10.45, 8.149, 7.638], [1.056, 3.74, 8.209], [5.336, 8.245, 12.195], [9.045, 8.014, 8.467], [8.076, 9.159, 7.889], [2.256, 6.685, 24.494], [4.714, 1.142, 15.872], [9.252, 6.685, 24.49], [9.225, 9.81, 19.204], [2.214, 7.229, 16.945], [3.956, 6.732, 20.424], [2.346, 8.031, 20.628], [7.654, 2.044, 20.476], [9.245, 3.876, 24.55], [2.251, 1.435, 24.5], [0.503, 2.727, 24.128], [0.507, 1.473, 22.544], [9.394, 4.494, 18.915], [9.259, 10.564, 23.03], [9.257, 1.436, 24.502], [0.502, 4.2, 22.742], [4.004, 7.975, 24.126], [4.268, 2.816, 18.487], [0.253, 8.486, 19.415], [5.754, 9.125, 24.553], [7.323, 6.692, 20.191], [5.75, 1.435, 24.486], [2.161, 9.466, 19.215], [7.512, 1.468, 22.544], [2.255, 5.313, 23.023], [9.309, 5.814, 20.796], [2.231, 5.547, 20.963], [0.731, 5.679, 18.702], [5.571, 4.297, 19.086], [5.738, 10.776, 20.849], [9.249, 5.31, 23.024], [7.49, 6.721, 22.544], [0.688, 6.757, 20.46], [4.044, 1.651, 20.428], [9.419, 2.99, 20.704], [5.747, 5.315, 23.027], [2.256, 3.877, 24.551], [7.399, 1.773, 16.001], [2.254, 9.127, 24.552], [2.244, 10.766, 20.824], [3.641, 5.411, 18.797], [0.42, 3.13, 18.807], [7.508, 9.446, 22.741], [8.577, 6.429, 18.452], [5.749, 6.683, 24.505], [9.294, 10.922, 20.904], [3.992, 1.466, 22.539], [10.036, 6.9, 16.205], [5.755, 10.556, 23.023], [5.747, 3.875, 24.551], [3.963, 8.164, 18.774], [4.005, 9.442, 22.733], [7.926, 0.959, 18.7], [3.999, 2.726, 24.12], [2.268, 3.831, 18.374], [4.001, 4.189, 22.725], [5.652, 5.422, 20.897], [7.503, 7.974, 24.128], [0.507, 9.446, 22.731], [0.508, 6.722, 22.539], [7.497, 4.195, 22.732], [0.561, 1.844, 20.428], [0.507, 7.979, 24.122], [2.256, 10.563, 23.025], [4.008, 6.718, 22.542], [5.652, 9.364, 19.439], [3.975, 10.784, 18.835], [4.617, 5.785, 16.295], [7.5, 2.729, 24.122], [9.259, 9.125, 24.554], [2.388, 2.818, 20.311], [5.698, 2.775, 20.568], [3.915, 6.92, 17.347], [6.878, 9.974, 15.24], [3.971, 1.419, 17.349], [5.603, 7.908, 20.777], [8.682, 7.531, 16.986], [7.668, 3.466, 16.237], [9.244, 3.949, 16.839], [2.333, 2.031, 17.309], [5.973, 8.756, 16.074], [2.538, 8.673, 15.914], [1.021, 0.885, 17.089], [7.566, 3.987, 19.579], [4.279, 8.41, 16.121], [0.87, 6.136, 16.878], [6.039, 6.328, 18.583], [8.862, 9.373, 17.238], [6.28, 5.74, 16.584], [7.697, 8.659, 19.772], [6.496, 4.095, 17.345], [7.086, 4.804, 15.162], [1.975, 9.882, 17.075], [0.532, 10.991, 18.816], [0.193, 3.362, 15.78], [10.465, 1.661, 16.046], [1.409, 4.458, 16.589], [6.126, 1.031, 14.882], [7.049, 7.346, 16.276], [5.136, 4.144, 13.468], [6.261, 9.694, 17.593], [7.63, 10.698, 16.88]]}, "run_times": ["melt and quench of 2 cells with the learned potential PET-MAD, 64 runs (174 atoms): 3,056 to 6,190 s each on 4 vCPUs (AMD EPYC).", "r²SCAN relaxation, 128 runs (174 atoms): 103 to 1,002 s each on 16 vCPUs (AMD EPYC, Intel Xeon).", "HSE06 single point, 4 runs (174 atoms): 357 to 930 s each on 16 vCPUs (AMD EPYC, Intel Xeon)."]}